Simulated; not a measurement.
{"formula": "Ba4InSn3", "space_group": "Pmm2", "property": "Bader charges", "method": {"name": "r²SCAN, with Bader's analysis of the density", "program": "our DFT code", "known_error": "In our tests on over 100 crystals, our DFT code's and VASP's mean charges of an element differed by 0.01 e in the median, and by about 0.3 e at most, in perchlorates, where our DFT code's match a calculation with all the electrons."}, "notes": ["Sites are numbered by element in the order of the structure's list, and are given only where an element's atoms differ by 0.05 e or more.", "A Bader charge is not an oxidation state: in a salt it's usually smaller, and in an alloy it also counts how the atoms share the space.", "Our own script averages the atoms' charges, and gives any maximum of the density on a bond between two like atoms of a non-metal or metalloid to those atoms.", "Electrons between the atoms, as in an electride, count as an atom's unless the density has a maximum there.", "The values leave out spin–orbit coupling."], "values": {"mean_charges_e": {"Ba": 1.19, "In": -1.02, "Sn": -1.25}, "charges_of_unlike_sites_e": {"Sn1": -1.17, "Sn2": -1.42, "Sn3": -1.17}, "mean_basin_volumes_Å3": {"Ba": 33.4, "In": 46.4, "Sn": 48.1}}, "structure": {"cell": {"a": 4.762, "b": 5.31, "c": 12.83}, "sites": [["Ba", "1a", 0, 0, 0], ["Ba", "1b", 0, 0.5, 0.4952], ["Ba", "1c", 0.5, 0, 0.2698], ["Ba", "1d", 0.5, 0.5, 0.7707], ["In", "1a", 0, 0, 0.7033], ["Sn", "1b", 0, 0.5, 0.2046], ["Sn", "1c", 0.5, 0, 0.5618], ["Sn", "1d", 0.5, 0.5, 0.0635]], "relaxed_in": "r²SCAN", "starting_structure": "a calculated one, made by putting other elements into a structure from the Materials Project or the Crystallography Open Database and relaxing it with the learned potential PET-OMat"}, "ground_state": {"method": "r²SCAN", "program": "our DFT code", "energy_above_hull_meV_per_atom": 10, "magnetic_order": "none"}, "run_times": {"this_property": ["Our DFT code, r²SCAN single point with Bader charges (8 atoms, 288 k-points): 41 s on 4 vCPUs (AMD EPYC)."]}}